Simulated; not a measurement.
{"material": "amorphous Hf₀.₉Si₀.₁O₂ on Si₃Ge", "family": "amorphous insulators on silicon, germanium and other cubic channels", "design": {"channel": "Si3Ge", "host": "Hf", "guest": "Si", "share": 0.1, "nitrogen": 0}, "what": "one cell of amorphous Hf₀.₉Si₀.₁O₂", "formula": "Hf30O66Si3", "method": "Quenched from the melt with the learned potential PET-MAD, which also gave the vibrations, and relaxed with its cell in r²SCAN (our DFT code). The gap with vibrations is from one snapshot, so its difference from the gap at rest is noisy. A gap is at Γ. It passes over one filled level for every 20 anions, and up to as many empty ones that are spread over fewer than ten atoms. The optical permittivity is from r²SCAN in VASP.", "check_against_measurements": {"summary": "This method failed its check, against internal photoemission from one group on 12 channels and photoemission from seven groups on silicon. Between channels, a change in the insulator's conduction edge over the channel's valence edge was 0.68 eV off (root mean square), where 0.5 was allowed and predicting no change gives 0.70. A change of insulator was 0.69 eV off for electrons, against 0.64, and 0.87 for holes, against 0.92. Without silica, both were about twice as far off as predicting no change. Against internal photoemission, the conduction edges of insulators other than silica lay 0.5 eV too low on silicon, on average, and 0.5 eV too high on germanium. Barriers for holes were 0.7 eV too high on average, and Al₂O₃'s and HfO₂'s on silicon 0.9 to 2.3 eV too high. Nine of the alloy channels weren't compared, SiGe among them. The channel's gap, which the barrier for electrons subtracts, is unchecked, as are the density, the permittivity and the bonds.", "properties": {}}, "caveats": ["By our own rule, a cell is partly crystallised if its cations' strongest Bragg peak is over half a perfect crystal's. Glassy ones have 0.15 to 0.4 of it, and some lie between.", "The hybrid's gaps of these glasses can miss those of real films by about 2 eV either way. Silica's is 9.9 eV against a measured 8.9 (Afanas'ev and Stesmans, 2000)."], "quench_ps": 13.8, "partly_crystallised": false, "density_g_cm3": 8.204, "optical_permittivity_zz": 3.857, "gap_ev": {"r2scan": 4.918, "hse06": 6.011, "dielectric_dependent_pbe0": 6.853, "dielectric_dependent_pbe0_with_vibrations": 6.474}, "cations": {"Hf": {"anions_around": 6.233, "median_bond_angstrom": 2.09}, "Si": {"anions_around": 4.0, "median_bond_angstrom": 1.632}}, "largest_force_left_ev_angstrom": 0.034, "structure_from_learned_potential": {"lattice_angstrom": [[10.977, 0.0, 0.0], [0.0, 10.977, 0.0], [0.0, 0.0, 10.977]], "sites_fractional": [["Hf", 0.1891, 0.9568, 0.7292], ["Hf", 0.1772, 0.7934, 0.178], ["Hf", 0.1157, 0.2438, 0.6905], ["Hf", 0.3069, 0.5246, 0.0512], ["Hf", 0.1954, 0.5916, 0.398], ["O", 0.6656, 0.5731, 0.9309], ["O", 0.8857, 0.404, 0.8685], ["Hf", 0.8857, 0.6847, 0.2308], ["O", 0.8606, 0.5589, 0.6307], ["O", 0.7581, 0.3765, 0.4397], ["O", 0.3077, 0.7043, 0.3111], ["O", 0.9651, 0.1969, 0.7806], ["O", 0.92, 0.9544, 0.8604], ["Hf", 0.1094, 0.0821, 0.2697], ["O", 0.4961, 0.8849, 0.3399], ["O", 0.8574, 0.846, 0.3198], ["O", 0.4119, 0.6871, 0.7149], ["O", 0.8376, 0.6045, 0.4036], ["Si", 0.8945, 0.126, 0.496], ["O", 0.6342, 0.8169, 0.6237], ["O", 0.5354, 0.7803, 0.8883], ["O", 0.2737, 0.5424, 0.5602], ["Hf", 0.7883, 0.9925, 0.2288], ["O", 0.9997, 0.0452, 0.4305], ["Hf", 0.0851, 0.4615, 0.8579], ["O", 0.449, 0.0343, 0.6268], ["Hf", 0.2291, 0.6831, 0.6849], ["Hf", 0.7211, 0.6701, 0.5475], ["O", 0.4478, 0.543, 0.1846], ["O", 0.4471, 0.2019, 0.3409], ["O", 0.8785, 0.7057, 0.0508], ["O", 0.0591, 0.2555, 0.2744], ["O", 0.2036, 0.1015, 0.609], ["O", 0.8005, 0.1396, 0.381], ["O", 0.1918, 0.3059, 0.8475], ["Hf", 0.4388, 0.0284, 0.2461], ["Hf", 0.4772, 0.8674, 0.7119], ["O", 0.6001, 0.6237, 0.4083], ["O", 0.2899, 0.3035, 0.5759], ["O", 0.8152, 0.0601, 0.6007], ["Hf", 0.6371, 0.2275, 0.3857], ["O", 0.9491, 0.0469, 0.1677], ["O", 0.1645, 0.1175, 0.093], ["O", 0.3132, 0.9073, 0.1688], ["Hf", 0.0041, 0.8574, 0.4781], ["Hf", 0.3086, 0.1812, 0.9668], ["Hf", 0.571, 0.1605, 0.7311], ["O", 0.2253, 0.5664, 0.8295], ["Hf", 0.0531, 0.4202, 0.2163], ["O", 0.6567, 0.5777, 0.694], ["O", 0.526, 0.7879, 0.1152], ["Hf", 0.4122, 0.3761, 0.2565], ["O", 0.6236, 0.0825, 0.2564], ["O", 0.851, 0.8022, 0.569], ["O", 0.7949, 0.7603, 0.8347], ["O", 0.2972, 0.8491, 0.6259], ["O", 0.054, 0.4687, 0.4029], ["Hf", 0.7893, 0.9162, 0.7107], ["Hf", 0.6821, 0.7454, 0.0162], ["O", 0.1334, 0.7929, 0.8032], ["O", 0.3525, 0.9307, 0.8415], ["O", 0.6969, 0.6548, 0.1936], ["O", 0.5545, 0.2174, 0.5495], ["O", 0.4268, 0.4319, 0.4316], ["O", 0.427, 0.0538, 0.0551], ["Hf", 0.9245, 0.4336, 0.521], ["Si", 0.373, 0.4282, 0.5686], ["Hf", 0.8046, 0.5653, 0.8113], ["O", 0.1039, 0.8879, 0.3128], ["O", 0.2786, 0.0675, 0.358], ["O", 0.9611, 0.2493, 0.5433], ["O", 0.7398, 0.9078, 0.0832], ["O", 0.8761, 0.4828, 0.2096], ["O", 0.6037, 0.3569, 0.2549], ["O", 0.9814, 0.614, 0.8422], ["O", 0.2884, 0.7087, 0.0411], ["O", 0.1126, 0.7082, 0.5182], ["O", 0.6321, 0.9932, 0.775], ["Hf", 0.7108, 0.4988, 0.302], ["Hf", 0.0119, 0.066, 0.9866], ["Hf", 0.3999, 0.8653, 0.0029], ["Si", 0.8539, 0.2571, 0.8591], ["O", 0.0702, 0.6471, 0.2443], ["O", 0.4591, 0.4388, 0.684], ["O", 0.2374, 0.4635, 0.2552], ["O", 0.429, 0.4815, 0.939], ["O", 0.8802, 0.1945, 0.9903], ["O", 0.7202, 0.2441, 0.7992], ["Hf", 0.5109, 0.5673, 0.8078], ["Hf", 0.9776, 0.7853, 0.9103], ["O", 0.0726, 0.8721, 0.044], ["Hf", 0.4934, 0.7142, 0.2809], ["O", 0.4351, 0.1954, 0.8375], ["Hf", 0.3592, 0.1416, 0.5122], ["O", 0.0342, 0.9301, 0.6361], ["O", 0.1208, 0.4625, 0.0432], ["O", 0.3435, 0.3132, 0.0951], ["O", 0.1628, 0.0792, 0.8666], ["O", 0.0577, 0.418, 0.6695]]}, "structure_after_r2scan": {"lattice_angstrom": [[10.834, 0.167, -0.192], [0.167, 11.269, 0.18], [-0.192, 0.18, 10.776]], "sites_fractional": [["Hf", 0.1855, 0.9549, 0.718], ["Hf", 0.1812, 0.7885, 0.1838], ["Hf", 0.1136, 0.2313, 0.6975], ["Hf", 0.3014, 0.5315, 0.0433], ["Hf", 0.2059, 0.5761, 0.4035], ["O", 0.663, 0.5947, 0.9277], ["O", 0.8804, 0.4127, 0.8725], ["Hf", 0.8867, 0.6778, 0.2334], ["O", 0.8669, 0.5632, 0.6351], ["O", 0.7599, 0.3768, 0.4506], ["O", 0.3108, 0.6951, 0.3205], ["O", 0.9547, 0.2033, 0.796], ["O", 0.9178, 0.9583, 0.8556], ["Hf", 0.1142, 0.0731, 0.2569], ["O", 0.5049, 0.868, 0.3392], ["O", 0.8692, 0.8406, 0.3119], ["O", 0.4195, 0.6887, 0.7447], ["O", 0.8404, 0.5954, 0.4059], ["Si", 0.902, 0.1348, 0.4757], ["O", 0.6302, 0.8154, 0.618], ["O", 0.5485, 0.8332, 0.8938], ["O", 0.2639, 0.5352, 0.5887], ["Hf", 0.7959, 0.9941, 0.2306], ["O", 0.9975, 0.0407, 0.4154], ["Hf", 0.0828, 0.4588, 0.8571], ["O", 0.4429, 0.035, 0.6264], ["Hf", 0.2347, 0.6856, 0.6924], ["Hf", 0.7218, 0.6709, 0.5446], ["O", 0.4509, 0.5375, 0.1904], ["O", 0.4454, 0.2024, 0.3415], ["O", 0.8751, 0.7179, 0.0511], ["O", 0.0791, 0.2472, 0.2708], ["O", 0.1934, 0.0981, 0.596], ["O", 0.8184, 0.1698, 0.3495], ["O", 0.1935, 0.3044, 0.8564], ["Hf", 0.4424, 0.0185, 0.2568], ["Hf", 0.4849, 0.8722, 0.7137], ["O", 0.5999, 0.6091, 0.4113], ["O", 0.2823, 0.296, 0.5943], ["O", 0.8044, 0.0719, 0.567], ["Hf", 0.6418, 0.2206, 0.393], ["O", 0.9519, 0.0425, 0.1542], ["O", 0.163, 0.1146, 0.0755], ["O", 0.3135, 0.9044, 0.1749], ["Hf", 0.0075, 0.8533, 0.4698], ["Hf", 0.3082, 0.1872, 0.9695], ["Hf", 0.5727, 0.1639, 0.7331], ["O", 0.2272, 0.5617, 0.8433], ["Hf", 0.0563, 0.411, 0.2176], ["O", 0.6568, 0.5786, 0.6906], ["O", 0.5202, 0.773, 0.1097], ["Hf", 0.4091, 0.3733, 0.2561], ["O", 0.6271, 0.0696, 0.2856], ["O", 0.847, 0.8036, 0.5495], ["O", 0.8044, 0.7681, 0.8167], ["O", 0.2996, 0.8447, 0.6242], ["O", 0.0622, 0.4595, 0.4064], ["Hf", 0.8024, 0.9219, 0.6885], ["Hf", 0.6798, 0.7591, 0.0174], ["O", 0.1317, 0.7928, 0.7964], ["O", 0.3391, 0.9317, 0.839], ["O", 0.698, 0.6543, 0.1975], ["O", 0.5469, 0.221, 0.5525], ["O", 0.38, 0.4369, 0.4337], ["O", 0.4293, 0.0497, 0.0645], ["Hf", 0.9266, 0.4355, 0.525], ["Si", 0.3583, 0.4186, 0.5821], ["Hf", 0.8081, 0.5805, 0.8144], ["O", 0.1138, 0.8883, 0.3148], ["O", 0.2847, 0.061, 0.3575], ["O", 0.9712, 0.2446, 0.5408], ["O", 0.7274, 0.9164, 0.0914], ["O", 0.8776, 0.4798, 0.2102], ["O", 0.6022, 0.353, 0.2658], ["O", 0.9876, 0.6163, 0.8574], ["O", 0.2875, 0.7102, 0.0439], ["O", 0.1192, 0.7053, 0.5179], ["O", 0.649, 0.0028, 0.756], ["Hf", 0.7114, 0.4924, 0.3018], ["Hf", 0.0018, 0.0777, 0.9683], ["Hf", 0.3966, 0.8751, 0.0051], ["Si", 0.8427, 0.2725, 0.867], ["O", 0.073, 0.6492, 0.2518], ["O", 0.4661, 0.4231, 0.6849], ["O", 0.2356, 0.4693, 0.2428], ["O", 0.4389, 0.4808, 0.951], ["O", 0.8664, 0.2033, 0.9997], ["O", 0.7082, 0.2635, 0.8009], ["Hf", 0.515, 0.547, 0.8061], ["Hf", 0.9816, 0.7899, 0.9097], ["O", 0.079, 0.8709, 0.0416], ["Hf", 0.4933, 0.7038, 0.2794], ["O", 0.4346, 0.186, 0.8401], ["Hf", 0.3537, 0.1451, 0.5112], ["O", 0.0134, 0.9316, 0.6331], ["O", 0.1156, 0.4551, 0.0429], ["O", 0.344, 0.3104, 0.0956], ["O", 0.1521, 0.0871, 0.8386], ["O", 0.0515, 0.4066, 0.6761]]}, "run_times": ["r²SCAN and HSE06 on the channel's crystal in our DFT code (8 atoms): 120 s on 16 vCPUs (Intel Xeon).", "melt, quench and vibrations of the glass with PET-MAD, 6 runs (99 atoms): 1,576 to 2,757 s each on 4 vCPUs (AMD EPYC).", "r²SCAN relaxation of the glass in our DFT code, 6 runs (99 atoms): 158 to 299 s each on 16 vCPUs (AMD EPYC, Intel Xeon).", "levels of the glass in our DFT code, once with HSE06 and twice with dielectric-dependent PBE0, 6 runs (99 atoms): 419 to 753 s each on 16 vCPUs (AMD EPYC, Intel Xeon).", "melt and quench of the insulator on the channel with PET-MAD, 10 runs (218 atoms): 478 to 1,137 s each on 16 vCPUs (AMD EPYC, Intel Xeon).", "r²SCAN relaxation of the stack in our DFT code, 10 runs (218 atoms): 146 to 485 s each on 16 vCPUs (AMD EPYC, Intel Xeon)."]}